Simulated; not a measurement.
{"formula": "GaAl3N4", "space_group": "P-43m", "property": "phonon spectrum", "method": {"name": "harmonic phonons by finite displacements in r²SCAN", "program": "The DFT code for the forces and phonopy 4.13 for the interpolation, with our own scripts for the force constants and sums", "known_error": "In our tests of r²SCAN on insulators without moments, the highest optical frequency at Γ, without any longitudinal shift, was typically 1.3% from the measured one (91 crystals) and the entropy at 298 K 1.2% (62), with nine in ten within about 6 and 4%, but one soft polar mode was 30% too low."}, "notes": ["The force constants are from frozen waves at 10 distinct wavevectors, on a superlattice that is at least 17 Å across.", "The LO–TO splitting is from Born charges and ε∞ found by perturbation theory with r²SCAN.", "The optical frequencies at Γ are without the shift of the longitudinal modes.", "The sums over the modes are given whether or not the crystal survives to each temperature, and leave out anharmonicity and thermal expansion.", "An instability between the calculated wavevectors could be missed, as could a weak one to a uniform strain.", "The Debye temperature is that of a Debye spectrum with the same mean frequency, and can lie far from the usual one, which rests on the sound waves.", "The dispersion's lines are in the reciprocal axes of the conventional cell, and run from Γ up to the wave that doubles the primitive cell. A point with * is interpolated, which is least sure for the lowest branches, and can make a real mode imaginary. At ζ = 0 the longitudinal modes have their shift for that direction.", "The remaining notes are on the crystal's structure and ground state.", "The gap in r²SCAN is typically 20 to 30% too narrow, by our tests."], "caution": "The crystal's structure or ground state is in some doubt; see the notes after the results.", "values": {"has_imaginary_modes": false, "highest_frequency_cm-1": 874, "optical_frequencies_at_gamma_cm-1": [254, 254, 254, 346, 346, 346, 535, 535, 535, 623, 623, 623, 668, 668, 668, 671, 671, 671, 708, 724, 724], "highest_longitudinal_frequency_at_gamma_cm-1": 874, "frequencies_at_zone_boundary_cm-1": {"R": [165, 165, 165, 228, 228, 234, 234, 234, 498, 498, 498, 591, 615, 615, 615, 654, 654, 654, 662, 662, 718, 734, 734, 734], "M": [182, 182, 228, 243, 245, 357, 357, 368, 405, 405, 454, 462, 603, 603, 651, 661, 671, 679, 683, 683, 745, 760, 760, 768], "X": [184, 184, 229, 247, 247, 358, 360, 376, 377, 377, 482, 482, 620, 620, 652, 668, 668, 669, 676, 676, 702, 723, 807, 839]}, "dispersion_cm-1": {"(ζ, 0, 0)": {"ζ = 0": [0, 0, 0, 254, 254, 256, 346, 346, 346, 535, 535, 539, 623, 623, 643, 668, 668, 668, 671, 671, 708, 724, 724, 874], "ζ = 1/8*": [63, 63, 81, 256, 256, 260, 348, 348, 351, 522, 529, 529, 622, 622, 642, 668, 668, 668, 672, 672, 709, 724, 736, 871], "ζ = 1/4": [120, 120, 156, 259, 259, 275, 355, 355, 361, 479, 513, 513, 621, 621, 644, 668, 668, 669, 674, 674, 707, 723, 764, 863], "ζ = 3/8*": [164, 164, 211, 253, 253, 305, 369, 369, 372, 422, 493, 493, 620, 620, 649, 668, 668, 669, 675, 675, 703, 723, 792, 849], "ζ = 1/2": [184, 184, 229, 247, 247, 358, 360, 376, 377, 377, 482, 482, 620, 620, 652, 668, 668, 669, 676, 676, 702, 723, 807, 839]}, "(ζ, ζ, 0)": {"ζ = 0": [0, 0, 0, 254, 254, 256, 346, 346, 346, 535, 535, 539, 623, 623, 643, 668, 668, 668, 671, 671, 708, 724, 724, 874], "ζ = 1/8*": [56, 92, 130, 255, 260, 267, 342, 348, 362, 509, 522, 523, 615, 621, 647, 667, 668, 669, 672, 673, 710, 731, 738, 867], "ζ = 1/4": [110, 166, 212, 256, 276, 299, 326, 353, 399, 449, 487, 493, 607, 619, 657, 662, 668, 669, 675, 679, 712, 745, 754, 842], "ζ = 3/8*": [158, 199, 216, 252, 279, 313, 356, 362, 411, 411, 462, 466, 604, 612, 655, 665, 667, 672, 680, 683, 723, 755, 760, 803], "ζ = 1/2": [182, 182, 228, 243, 245, 357, 357, 368, 405, 405, 454, 462, 603, 603, 651, 661, 671, 679, 683, 683, 745, 760, 760, 768]}, "(ζ, ζ, ζ)": {"ζ = 0": [0, 0, 0, 254, 254, 256, 346, 346, 346, 535, 535, 539, 623, 623, 643, 668, 668, 668, 671, 671, 708, 724, 724, 874], "ζ = 1/8*": [81, 81, 166, 256, 256, 278, 335, 362, 362, 504, 504, 523, 615, 615, 651, 666, 668, 668, 674, 674, 713, 736, 736, 863], "ζ = 1/4": [142, 142, 231, 246, 246, 301, 366, 366, 368, 455, 455, 510, 610, 610, 658, 661, 664, 664, 683, 683, 718, 743, 743, 823], "ζ = 3/8*": [168, 168, 196, 233, 233, 257, 282, 282, 467, 481, 481, 543, 610, 610, 639, 656, 660, 660, 675, 675, 720, 737, 737, 769], "ζ = 1/2": [165, 165, 165, 228, 228, 234, 234, 234, 498, 498, 498, 591, 615, 615, 615, 654, 654, 654, 662, 662, 718, 734, 734, 734]}}, "density_of_states": {"bin_width_cm-1": 50, "percent_of_modes": [0, 0, 2, 7, 6, 9, 6, 6, 4, 8, 2, 0, 9, 24, 9, 5, 2, 1]}, "mean_frequency_cm-1": 504, "mean_frequency_by_element_cm-1": {"Ga": 245, "Al": 437, "N": 619}, "debye_temperature_of_the_mean_frequency_K": 967, "widest_gap_cm-1": 16, "branch_groups": [{"branches": 12, "range_cm-1": [0, 591], "kinetic_energy_percent": {"Al": 57, "Ga": 24, "N": 19}}, {"branches": 8, "range_cm-1": [603, 686], "kinetic_energy_percent": {"N": 79, "Al": 20}}, {"branches": 4, "range_cm-1": [702, 874], "kinetic_energy_percent": {"N": 85, "Al": 14}}], "zero_point_energy_meV_per_atom": 93.8, "vibrational_free_energy_meV_per_atom": {"50 K": 94, "100 K": 93, "200 K": 89, "298 K": 81, "600 K": 23, "1000 K": -105}, "vibrational_entropy_J_per_K_mol_atoms": {"50 K": 0.2, "100 K": 1.6, "200 K": 6.2, "298 K": 11.3, "600 K": 24.7, "1000 K": 36.4}, "isochoric_heat_capacity_J_per_K_mol_atoms": {"50 K": 0.7, "100 K": 3.6, "200 K": 10.4, "298 K": 15.5, "600 K": 21.8, "1000 K": 23.7}, "isochoric_specific_heat_at_298_K_J_per_g_K": 0.6, "mean_on_site_force_constant_N_per_m": {"Ga": 310, "Al": 350, "N": 338}, "rms_displacement_along_one_axis_at_298_K_Å": {"Ga": 0.055, "Al": 0.056, "N": 0.059}, "rms_displacement_along_one_axis_at_0_K_Å": {"Ga": 0.034, "Al": 0.041, "N": 0.048}}, "structure": {"cell": {"a": 4.401}, "sites": [["Ga", "1a", 0, 0, 0], ["Al", "3c", 0, 0.5, 0.5], ["N", "4e", 0.2555, 0.2555, 0.2555]], "relaxed_in": "r²SCAN", "starting_structure": "a calculated one from the Open Quantum Materials Database"}, "ground_state": {"method": "r²SCAN", "program": "dft", "energy_above_hull_meV_per_atom": 20, "magnetic_order": "none"}, "notes_on_the_results": {"notes": ["The zone's boundary is listed only where a wave doubles the cell. The softest mode there has 78% of its kinetic energy on Ga and 13% on N. Ga moves furthest.", "The remaining notes are on the crystal's structure and ground state.", "Another structure of this formula, one from Alexandria in space group Pmn2_1, lies 18 meV per atom below the crystal."]}, "run_times": {"this_property": ["r²SCAN single point, 15 runs: from 6 s (8 atoms, 128 k-points) to 17 s (16 atoms, 64 k-points) on 4 vCPUs (AMD EPYC), summing to 3.4 min.", "r²SCAN single point, 34 runs (32 atoms, 32 k-points): 8 to 12 s each on 16 vCPUs (AMD EPYC), summing to 5.4 min.", "r²SCAN DFPT permittivity and Born charges with their ground state (8 atoms, 5×5×5 k-mesh, further k-points of its own for the field's response): 10 s on 4 vCPUs (AMD EPYC).", "phonopy, phonon spectrum and thermal properties from given force constants (8 atoms): 2 s on 4 vCPUs (Intel Xeon).", "phonopy, phonon density of states from given force constants (8 atoms): 2 s on 4 vCPUs (Intel Xeon).", "phonopy, phonon dispersion from given force constants (8 atoms): 2 s on 4 vCPUs (Intel Xeon).", "Together these used 1.7 vCPU-hours."]}}